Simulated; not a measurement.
{"formula": "Ba2SrUO6", "space_group": "P2_1/c", "property": "Seebeck coefficient against doping and temperature", "of": {"carriers": "holes"}, "method": {"name": "Boltzmann equation at a constant relaxation time, on r²SCAN's bands with spin–orbit coupling", "program": "The DFT code and BoltzTraP2 26.3.1", "known_error": "In our only tests with gaps over 1 eV in r²SCAN, on three oxides and TiCoSb, whose gaps reach 2.2 eV, it fell short of all 14 measured coefficients, typically by a third. Our checks add no k-points between the lines that a note describes, so a value can occasionally be off by several times what they show, above all where many bands cross near an edge, as in a supercell."}, "notes": ["Each mass is that of one parabolic band with as many holes and the same conductivity or Seebeck coefficient.", "The values without an axis are for grains of all orientations side by side. In so low a symmetry the axes are the conductivity's principal ones, which are found anew at each doping and temperature.", "While one sign of carrier conducts, the coefficient depends on how the relaxation time changes with energy, and not on its length. The second set of values has scattering in proportion to the density of states, which in doped crystals missed measurements by more, nearly always falling short, and sometimes had the wrong sign.", "Doping only moves the Fermi level in the static crystal's bands, which is crude at 10²¹ per cm³. Phonon drag and polarons are left out, and whether the crystal can be so doped or so heated isn't calculated.", "The remaining notes are on the crystal's structure and ground state.", "Where empty 5f levels set the gap, that in r²SCAN can be far narrower than a hybrid functional's, and we haven't tested it against measurement.", "With spin–orbit coupling a gap in r²SCAN is usually too narrow, so it needn't be nearer the real one than the gap without."], "caution": "Some of these results are doubtful; see the notes after them.", "values": {"net_doping_per_cm3": [1e+18, 1e+19, 1e+20, 1e+21], "seebeck_coefficient_microvolt_per_K": {"300 K": [723, 526, 332, 160], "600 K": [807, 608, 410, 215], "900 K": [836, 638, 440, 241]}, "seebeck_coefficient_with_scattering_by_density_of_states_microvolt_per_K": {"300 K": [607, 409, 219, 78], "600 K": [739, 541, 345, 164], "900 K": [801, 603, 405, 214]}, "seebeck_coefficient_by_axis_microvolt_per_K": {"best conducting": {"300 K": [717, 519, 337, 161], "600 K": [807, 608, 410, 214], "900 K": [836, 637, 439, 240]}, "second": {"300 K": [729, 531, 326, 160], "600 K": [806, 607, 409, 215], "900 K": [836, 638, 439, 241]}, "third": {"300 K": [724, 526, 333, 158], "600 K": [807, 609, 411, 216], "900 K": [837, 639, 440, 242]}}, "conductivity_over_relaxation_time_1e18_per_ohm_m_s": {"300 K": [0.0074, 0.074, 0.72, 6.1], "600 K": [0.0048, 0.048, 0.47, 4.4], "900 K": [0.0036, 0.036, 0.36, 3.4]}, "conductivity_over_relaxation_time_by_axis_1e18_per_ohm_m_s": {"best conducting": {"300 K": [0.0077, 0.076, 0.75, 6.5], "600 K": [0.005, 0.05, 0.5, 4.6], "900 K": [0.0038, 0.038, 0.37, 3.5]}, "second": {"300 K": [0.0076, 0.076, 0.74, 6.1], "600 K": [0.0048, 0.048, 0.48, 4.4], "900 K": [0.0036, 0.036, 0.36, 3.4]}, "third": {"300 K": [0.0069, 0.069, 0.67, 5.8], "600 K": [0.0045, 0.045, 0.44, 4.1], "900 K": [0.0034, 0.034, 0.34, 3.2]}}, "fermi_level_below_the_valence_band_top_eV": {"300 K": [-0.14, -0.08, -0.02, 0.05], "600 K": [-0.37, -0.25, -0.13, 0.0], "900 K": [-0.61, -0.43, -0.25, -0.06]}, "conductivity_mass_in_electron_masses": {"300 K": [3.8, 3.8, 3.9, 4.6], "600 K": [5.9, 5.9, 5.9, 6.5], "900 K": [7.9, 7.9, 7.9, 8.4]}, "seebeck_mass_in_electron_masses": {"300 K": [5.9, 6.0, 6.1, 6.7], "600 K": [5.7, 5.7, 5.6, 5.5], "900 K": [4.7, 4.7, 4.7, 4.5]}, "highest_power_factor_over_relaxation_time_1e10_W_per_m_K2_s": {"300 K": 16, "600 K": 20, "900 K": 20}, "doping_at_that_power_factor_per_cm3": {"300 K": 1e+21, "600 K": 1e+21, "900 K": 1e+21}, "seebeck_coefficient_at_that_power_factor_microvolt_per_K": {"300 K": 160, "600 K": 215, "900 K": 241}, "gap_of_these_bands_eV": 2.18}, "structure": {"cell": {"a": 6.254, "b": 6.301, "c": 10.81, "beta": 125.09}, "sites": [["Ba", "4e", 0.2578, 0.0336, 0.7491], ["Sr", "2a", 0, 0, 0], ["U", "2d", 0.5, 0, 0.5], ["O", "4e", 0.1845, 0.0302, 0.2732], ["O", "4e", 0.2782, 0.6914, 0.043], ["O", "4e", 0.3634, 0.2343, 0.0524]], "relaxed_in": "r²SCAN", "starting_structure": "a calculated one from the Materials Project"}, "ground_state": {"method": "r²SCAN", "program": "dft", "energy_above_hull_meV_per_atom": 0, "magnetic_order": "none"}, "notes_on_the_results": {"notes": ["The bands have a gap of 2.18 eV, against a gap of 2.51 eV without spin–orbit coupling. r²SCAN puts empty f bands too low and filled ones too high, so these results would be unreliable if the narrow f bands of U lay near a band edge, which this calculation doesn't tell.", "Within 0.3 eV of their top, the valence bands have maxima at the zone-boundary point k = (0.5, 0.5, −0.5) (one valley), at Γ (one valley, 0.01 eV lower), at Γ (one valley, 0.04 eV lower), at Γ (one valley, 0.07 eV lower) and further off at other points. Here k is in the reciprocal axes of the conventional cell. Valleys with a barrier of under 15 meV between them count as one. Where two bands cross, the interpolation can make the crossing look like a valley.", "The sums count the calculated bands' states within 1.2 eV of the band edges, with BoltzTraP2's limit on the Fermi function's argument (fd._FD_XMAX) set to 60. For the second set, our script finds the mean squared velocity at each energy in bins of 0.005 meV, on up to eight randomly shifted k-meshes.", "BoltzTraP2 interpolated the bands from 200 k-points that symmetry leaves distinct, and misses further points near the edges by about 1 meV. The crystal's lattice planes lie up to 8.8 Å apart, so each k-point near a band edge was put on a line of 16 across the zone, at right angles to those planes. As a check, the sums were repeated with lines of half as many, and with a Fourier series that is smoother from one line to the next, each time with other random shifts. That changes the given tables of Seebeck coefficients and conductivities by 1% or less, with a coefficient's size taken as at least 86 μV/K and at most 500.", "The highest power factor is sought among the dopings of 10¹⁷ to 10²¹ per cm³ that give the coefficient the carriers' own sign, and leave the Fermi level within 0.5 eV of the gap. At 300, 600 and 900 K it is still rising at one of those limits."]}, "run_times": {"this_property": ["r²SCAN+SOC single point with band energies, 3 runs (20 atoms, 36 k-points): from 93 s (bands at 39 k-points) to 8.8 min (bands at 141 k-points) on 16 vCPUs, summing to 14 min.", "BoltzTraP2, band interpolation and Boltzmann transport, 3 runs (20 atoms, 20 bands): from 20 s (200 irreducible k-points) to 24 s (104 irreducible k-points) on 4 vCPUs (AMD EPYC), summing to 68 s.", "BoltzTraP2, band interpolation and search for valleys (20 atoms, 20 bands, 65 irreducible k-points): 2 s on 4 vCPUs (AMD EPYC).", "Together these used 3.9 vCPU-hours."]}}